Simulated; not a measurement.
{"formula": "Ni2PdSi", "space_group": "Cmcm", "property": "electric field gradients and quadrupole couplings", "method": {"name": "r²SCAN", "program": "our DFT code", "known_error": "In our tests on 74 crystals, 83 quadrupole couplings of various elements lay typically 10% from the measured ones, and within 25% four times in five, though small ones can be far off."}, "notes": ["The gradients are for atoms at rest. Vzz is the tensor's principal value of largest size. A coupling is the size of eQVzz/h, for the isotope's tabulated quadrupole moment Q (Stone, IAEA, INDC(NDS)-0833, 2021).", "The gradient at Pd is what is left of large parts that cancel. In our repeats of gradients over 0.3 × 10²¹ V/m² that passed our other checks, our DFT code's and VASP's sizes differed by over a quarter at 3 of 36 sites of Pd and 12 of 55 of Pt.", "The gradient at Ni is less sure than the known error says. In our repeats of gradients over 0.3 × 10²¹ V/m² that passed our other checks, our DFT code's and VASP's sizes differed by over a quarter at 17 of 48 sites of Ni and 12 of 44 of Ir, against 4% of all others."], "caution": "Some of these results are doubtful; see the notes after them.", "values": {"sites": {"Ni": {"Vzz_1e21_V_per_m2": -1.88, "asymmetry": 0.04, "Vzz_axis": "at 34° to its shortest bond (to Si)", "isotope": "61Ni", "quadrupole_coupling_size_MHz": 7.36, "highest_NQR_line_MHz": 3.68}, "Pd": {"Vzz_1e21_V_per_m2": -2.52, "asymmetry": 0.13, "isotope": "105Pd", "quadrupole_coupling_size_MHz": 40.2, "highest_NQR_line_MHz": 12.0}, "Si": {"Vzz_1e21_V_per_m2": 1.2, "asymmetry": 0.07}}}, "structure": {"cell": {"a": 3.496, "b": 8.314, "c": 6.639}, "sites": [["Ni", "8f", 0, 0.1421, 0.0565], ["Pd", "4c", 0, 0.4399, 0.25], ["Si", "4c", 0, 0.7311, 0.25]], "relaxed_in": "r²SCAN", "starting_structure": "a calculated one from the Alexandria database"}, "ground_state": {"method": "r²SCAN", "program": "our DFT code", "energy_above_hull_meV_per_atom": 44, "magnetic_order": "none"}, "notes_on_the_results": {"notes": ["Among the atoms of Ni, Vzz lies along 2 different directions.", "By Löwdin's projections, Ni's d orbitals hold 8.92 electrons, and dxy + dx²−y² − (dxz + dyz)/2 − dz² is −0.04, with z along the axis of Vzz. These counts move charge from anions to cations, so they compare only between sites with like neighbours, and to about 0.03 electron. A positive imbalance makes Vzz more positive, but uneven p orbitals, which aren't counted, often outweigh it.", "At Pd and Si, a coarser mesh of k-points may change the gradient by up to a quarter, or by 0.04 × 10²¹ V/m² where it is small."]}, "run_times": {"this_property": ["Our DFT code, r²SCAN single point with electric field gradients, 2 runs (8 atoms): 17 s (1,920 k-points) and 21 s (4,320 k-points) on 16 vCPUs (AMD EPYC).", "Our DFT code, r²SCAN single point (8 atoms, 864 k-points): 36 s on 4 vCPUs (AMD EPYC).", "Together these used 13 vCPU-minutes."]}}